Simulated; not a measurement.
{"formula": "CH6GeI3N3", "space_group": "P2_1/c", "property": "refractive index and optical absorption", "method": {"name": "r²SCAN+rVV10 by independent particles, moved to HSE06's gap, without excitons, local fields, phonons or spin–orbit coupling", "program": "dft", "known_error": "In our tests on 54 crystals with direct gaps over 1.2 eV, it missed the refractive index measured below the gap by 3% on average, while Abbe numbers were about a quarter too high, and absorption near the edge was often only half the measured."}, "notes": ["Local fields would lower the index and the absorption most for light polarised perpendicular to its chains. If p, d or f levels of I form a band edge, spin–orbit coupling mixes them, which can brighten a weak or forbidden transition, though not one that parity forbids.", "The onsets share the error of HSE06's gap. In our tests on 150 semiconductors to which it gave 1 to 4 eV, HSE06 missed the measured gap by 0.3 eV on average, and was up to about 1 eV too narrow in ionic ones.", "If this is a halide perovskite, its gap with the coupling is far too narrow: in our tests by 0.5 eV with germanium, and in static cubic cells by 1.1 to 2.1 with tin and 1.5 with lead.", "The remaining notes are on the crystal's structure and ground state.", "The gap in r²SCAN+rVV10 is typically 20 to 30% too narrow, by our tests."], "caution": "Some of these results are doubtful; see the notes after them.", "structure": {"cell": {"a": 9.112, "b": 7.24, "c": 17.824, "beta": 120.64}, "sites": [["Ge", "4e", 0.0302, 0.0979, 0.2605], ["C", "4e", 0.3233, 0.6911, 0.5811], ["N", "4e", 0.1692, 0.6692, 0.5707], ["N", "4e", 0.3415, 0.7169, 0.0218], ["N", "4e", 0.4586, 0.6188, 0.6503], ["H", "4e", 0.0667, 0.7298, 0.5201], ["H", "4e", 0.1564, 0.6189, 0.6199], ["H", "4e", 0.2373, 0.6801, 0.9648], ["H", "4e", 0.4483, 0.5683, 0.7002], ["H", "4e", 0.4554, 0.7171, 0.025], ["H", "4e", 0.4233, 0.1382, 0.8402], ["I", "4e", 0.1191, 0.158, 0.6549], ["I", "4e", 0.2028, 0.1785, 0.9097], ["I", "4e", 0.3115, 0.638, 0.8109]], "relaxed_in": "r²SCAN+rVV10", "starting_structure": "a measured one from the Crystallography Open Database"}, "values": {"refractive_index_at_long_wavelengths": 2.12, "electronic_permittivity": 4.48, "refractive_index_at_589_nm": 2.24, "refractive_index_at_589_nm_by_polarisation": {"at 50° from c": 2.21, "at 20° from a": 2.25, "along b": 2.26}, "birefringence_at_long_wavelengths": 0.029, "birefringence_at_589_nm": 0.043, "abbe_number": 12, "onset_of_direct_absorption_at_1_per_μm_eV": 3.53, "onset_above_band_gap_eV": 0.28, "onset_of_direct_absorption_at_10_per_μm_eV": 3.87, "direct_absorption_at_589_nm_per_μm": 0, "efficiency_of_an_ideal_solar_cell_0.5_μm_thick_by_direct_absorption_percent": 1.1}, "ground_state": {"method": "r²SCAN+rVV10", "program": "dft", "energy_above_hull_meV_per_atom": 30, "magnetic_order": "none"}, "notes_on_the_results": {"notes": ["Every transition is moved up by 0.42 eV, which makes the least direct gap 3.30 eV, as in HSE06. The band gap in HSE06 is 3.24 eV, and without phonons nothing is absorbed between the two.", "The transition across r²SCAN+rVV10's least direct gap, at Γ, is forbidden or nearly so: its Kane energy 2|p|²/m is under 0.01 eV. The first transition at that point whose mean Kane energy is 1 eV or more lies 0.69 eV higher.", "The polarisations' onsets lie close together: their spread, from where one reaches 1 per μm to where all do, is 0.05 eV.", "Up to 10 eV, the mean ε₂, smoothed by 0.1 eV, has peaks of 7.2 at 4.3 eV, 9.5 at 5.1 eV and 5.1 at 7.4 eV.", "Spin–orbit coupling, which is left out, narrows the least direct gap by 0.12 eV, and may move the onsets by as much."]}, "run_times": {"this_property": ["HSE06 single point with band energies (56 atoms, 4 k-points, bands at 7 k-points): 1.9 min on 32 vCPUs (Intel Xeon).", "r²SCAN+rVV10 single point with independent-particle optics (56 atoms, 18 k-points, 379 bands, k·p interpolation between the k-points): 44 s on 16 vCPUs (AMD EPYC).", "r²SCAN+rVV10 single point with independent-particle optics (56 atoms, 18 k-points, 1 k-point for the optics, 96 empty bands): 28 s on 16 vCPUs (AMD EPYC).", "Together these used 79 vCPU-minutes."]}}